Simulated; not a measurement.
{"formula": "K2Zr(NH2)6", "space_group": "R-3c", "property": "relaxed structure and formation energy", "method": {"name": "r²SCAN", "program": "dft", "known_error": "On compounds other than oxides and halides in our tests, it missed measured formation enthalpies by 0.06 eV per atom and volumes by 1.6% on average. Its competing phases and elements may have used one too. Put on one zero, their energies agreed within 0.13 meV per atom in nine of ten, but about one magnetic run in fifty ended in another state."}, "notes": ["The hull is built from a list of measured and predicted phases of these elements, in the same method. Most of those were relaxed by a learned potential and then loosely by DFT, which in a few left the potential's cell as it was.", "In our tests the cohesive energies of 22 transition metals missed by 0.4 eV per atom on average, and a compound carries its elements' errors in proportion.", "The formation energy leaves out zero-point energy, which matters with so much hydrogen, and in our tests those of compounds rich in N–H bonds lay 0.06 to 0.19 eV per atom below their measured enthalpies.", "A label such as H1 counts that element's sites, in the structure's order.", "The formation energy is relative to bcc K, ω-Zr (lower in r²SCAN than its usual form), N₂ molecules and H₂ molecules.", "Our list of phases has no other structure of this formula, so none was compared.", "The gap in r²SCAN is typically 20 to 30% too narrow, by our tests."], "values": {"formation_energy_eV_per_atom": -0.545, "energy_above_hull_meV_per_atom": 0, "cohesive_energy_eV_per_atom": 3.6, "band_gap_eV": 3.75, "gap_is_direct": true, "least_direct_gap_eV": 3.75, "density_g_per_cm3": 2.21, "volume_Å3_per_atom": 9.49, "magnetic_order": "none", "dimensions_of_bonding": 3, "is_polar": false, "nearest_neighbours_Å": {"N–H": 1.02, "Zr–N": 2.21, "K–N": 3.0}, "neighbours": {"K": "12 N at 3.00 to 3.55 Å [KN₁₂ cuboctahedron]", "Zr": "6 N at 2.21 Å [ZrN₆ octahedron, angles 82 to 102°]", "N": "2 H at 1.02 Å (105° apart), 1 Zr at 2.21 Å and 4 K at 3.00 to 3.55 Å", "H1": "1 N at 1.02 Å, facing 1 N at 2.51 Å (N–H···N 160°)", "H2": "1 N at 1.02 Å, facing 1 N at 2.47 Å (N–H···N 170°)"}, "shortest_distances_of_other_pairs_Å": {"K–Zr": 3.86}, "lowest_mixture_of_other_formulas": [{"formula": "K(NH3)2NH2", "space_group": "C222_1", "share_of_atoms": 0.857, "formation_energy_eV_per_atom": -0.374, "structure_is_from": "the Materials Project"}, {"formula": "KZr2N3", "space_group": "I4/mmm", "share_of_atoms": 0.143, "formation_energy_eV_per_atom": -1.543, "structure_is_from": "our own calculations"}], "energy_above_that_mixture_meV_per_atom": -4}, "structure": {"cell": {"a": 6.521, "c": 32.473}, "sites": [["K", "12c", 0, 0, 0.1312], ["Zr", "6a", 0, 0, 0.25], ["N", "36f", 0.0198, 0.4677, 0.377], ["H", "36f", 0.0155, 0.2142, 0.0504], ["H", "36f", 0.0214, 0.4538, 0.6461]], "relaxed_in": "r²SCAN", "before_relaxation": {"source": "a calculated one from the Materials Project", "space_group": "R-3c", "cell": {"a": 6.892, "c": 34.353}, "sites": [["K", "12c", 0, 0, 0.1343], ["Zr", "6a", 0, 0, 0.25], ["N", "36f", 0.0379, 0.4709, 0.3785], ["H", "36f", 0.0042, 0.2314, 0.0529], ["H", "36f", 0.0086, 0.4533, 0.6422]]}}, "notes_on_the_results": {"notes": ["DFT reaches this structure both by itself and after a learned potential has taken the relaxation's first steps. No distortion of lower symmetry was looked for, except any that an order of spins or orbitals brings, so the crystal may be unstable against one.", "The relaxed crystal is itself among the listed phases, one from the Materials Project, and the Materials Project or the COD lists a sample in its space group.", "No moments survive from a start with parallel spins.", "The band gap is direct, at Γ."]}, "run_times": {"relaxation_and_ground_state": ["The learned potential PET-MAD, first guess at the structure, which DFT may not use (42 atoms): 15 s on 4 vCPUs (AMD EPYC).", "r²SCAN single point, 3 runs (42 atoms): from 6 s (36 k-points, spin-polarised) to 8 s (25 k-points, spin-polarised) on 16 vCPUs (AMD EPYC), summing to 21 s.", "r²SCAN relaxation, 2 runs (42 atoms): 7 s (36 k-points, 5 steps) and 9 s (16 k-points, 8 steps) on 16 vCPUs (AMD EPYC).", "r²SCAN single point with band energies (42 atoms, 36 k-points, bands at 39 k-points): 10 s on 16 vCPUs (AMD EPYC).", "r²SCAN single point with band energies (42 atoms, 36 k-points, bands at 3 k-points): 10 s on 4 vCPUs (AMD EPYC).", "Together these used 14 vCPU-minutes."]}}